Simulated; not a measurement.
{"material": "amorphous Ta₅₈Pb₄₂ oxide", "family": "optical oxide films and glasses", "design": {"base": "Ta", "second": "Pb", "second_percent": 42, "third": null, "third_percent": 0, "fourth": null, "fourth_percent": 0}, "nominal_atomic_percent": {"O": 65.16, "Pb": 14.63, "Ta": 20.21}, "method": "One cell of this glass, which learned potentials quenched from the melt and DFT then relaxed. One cell's values scatter about the glass's. Springs kept the hot anions from pairing. So fast a quench leaves more disorder than a real glass has, and the composition may really crystallise or unmix. VASP then calculated the cells in r²SCAN+rVV10 at one k-point, without spin. A learned potential proposes how the ions follow a strain or a field, and directions in which it slides are pinned. That can leave one cell's modulus a fifth too high. The moduli are Voigt's averages, an upper bound. Neighbours are counted within 1.32 times the cation's usual distance to its three nearest anions, and their means are over the cations. The mean bond length averages each kind of bond's median. The formation energy is from the elements' crystals and molecules, with no correction. The electrons' responses are plain r²SCAN's. The spectrum is of independent electrons on a finer mesh, with the empty bands raised by HSE06's shift. Tauc's line is fitted where α is 30,000 to 200,000 per cm, and no gap is given where it ends well below the cells' lowest transitions. The index is at 633 nm, from ε∞ in a finite field, with that spectrum's dispersion.", "check_against_measurements": {"summary": "Against measurements on dense films and bulk glasses of oxides and oxynitrides, this method's mean error, and its root-mean-square error in a change, were: density 1% low and 5% (45 cases); Young's modulus 18% low and 21% (29 cases); index 1% high and 3% (34 cases); dielectric constant κ 3% low and 37% (76 cases); Tauc gap 13% low and 23% (31 cases, and 1 with no value). Over amorphous materials of all sorts, they were 1% high and 2% for 50 bond lengths, and 1% high and 13% for 53 coordination numbers. No formation energy or thermal conductivity was compared.", "properties": {"density": {"bar": "met", "least_change_taken_as_resolved": "12%"}, "Young's modulus": {"bar": "missed, with an error in a change of 21% (23% among films), against a bar of 11% and 64% for predicting no change", "least_change_taken_as_resolved": "26%"}, "refractive index": {"bar": "missed, with an error in a change of 4.1% among films, against a bar of 3.5% and 19% for predicting no change", "least_change_taken_as_resolved": "7%"}, "dielectric constant κ": {"bar": "missed, with an error in a change of 37% (45% among films), against a bar of 15% and 90% for predicting no change", "least_change_taken_as_resolved": "57%"}, "Tauc gap": {"bar": "missed, with an error in a change of 23%, against a bar of 9% and 39% for predicting no change", "least_change_taken_as_resolved": "26%"}, "mean bond length": {"bar": "missed, with an error in a change of 2.7% among films, against a bar of 2% and 22% for predicting no change", "least_change_taken_as_resolved": "4%"}, "mean coordination number": {"bar": "missed, with an error in a change of 13% (15% among films), against a bar of 10% and 69% for predicting no change", "least_change_taken_as_resolved": "17%"}}}, "atoms_in_the_cell": {"O": 65, "Pb": 15, "Ta": 20}, "density_g_per_cm3": 8.324, "youngs_modulus_gpa": 57.577, "mean_coordination": 5.886, "mean_bond_length_angstrom": 2.234, "formation_energy_ev_per_atom": -2.537, "static_dielectric_constant": 25.324, "refractive_index": 2.23, "tauc_gap_ev": 4.019, "bulk_modulus_gpa": 55.248, "shear_modulus_gpa": 21.706, "electronic_dielectric_constant": 4.723, "hse06_gap_between_levels_at_gamma_ev": 4.233, "failures": [], "structure_from_the_learned_potential": {"cubic_cell_side_angstrom": 11.862, "positions_angstrom": {"O": [[10.318, 2.796, 8.747], [3.123, 5.43, 6.333], [11.746, 9.19, 0.025], [4.309, 8.249, 2.527], [3.766, 7.973, 6.857], [8.583, 1.686, 4.631], [7.566, 10.904, 5.817], [11.318, 2.805, 11.306], [6.866, 0.534, 0.234], [9.303, 7.487, 4.193], [2.307, 10.894, 0.585], [1.528, 1.397, 10.857], [11.134, 9.114, 9.003], [3.163, 7.8, 9.453], [8.99, 1.034, 7.134], [3.187, 6.308, 0.088], [8.804, 2.232, 1.464], [0.857, 7.097, 2.419], [2.489, 1.833, 1.784], [10.452, 7.469, 6.768], [7.203, 3.171, 6.5], [9.837, 10.161, 6.569], [0.929, 5.579, 7.749], [10.064, 3.804, 6.171], [7.279, 3.394, 11.288], [6.522, 9.44, 1.592], [0.936, 10.644, 6.97], [6.505, 9.551, 10.038], [5.96, 0.778, 8.213], [5.449, 4.077, 4.447], [5.566, 7.584, 11.639], [3.339, 5.342, 9.107], [5.68, 3.583, 8.653], [9.349, 11.086, 3.507], [8.197, 4.163, 8.658], [2.835, 4.81, 2.595], [0.235, 3.916, 1.632], [7.969, 5.996, 10.641], [0.021, 9.253, 5.079], [5.211, 5.736, 1.837], [2.45, 3.748, 0.032], [6.506, 1.989, 2.849], [5.944, 6.482, 9.297], [0.981, 10.471, 3.117], [5.029, 4.788, 11.025], [11.156, 0.203, 5.247], [10.067, 5.488, 2.446], [6.641, 7.104, 3.636], [2.907, 10.374, 5.368], [11.002, 6.546, 10.655], [0.46, 4.838, 4.381], [8.868, 8.57, 11.106], [11.391, 0.178, 9.497], [1.75, 0.788, 4.247], [5.699, 1.548, 5.373], [3.339, 10.566, 8.462], [5.09, 2.994, 1.046], [1.327, 8.197, 7.477], [3.804, 11.633, 2.796], [8.1, 4.416, 3.951], [3.68, 2.445, 7.13], [7.876, 6.774, 1.47], [0.212, 0.889, 1.512], [8.176, 8.004, 8.446], [1.246, 2.72, 8.561]], "Pb": [[5.449, 10.58, 11.748], [3.347, 2.969, 9.595], [10.984, 8.75, 3.04], [7.689, 11.192, 8.227], [3.793, 1.965, 3.818], [4.462, 6.091, 4.367], [2.357, 8.305, 1.116], [10.303, 3.315, 3.815], [4.904, 10.09, 3.925], [9.781, 0.133, 1.391], [1.6, 3.611, 6.425], [9.777, 4.832, 0.122], [10.611, 5.712, 8.211], [8.146, 8.441, 6.085], [1.399, 10.805, 10.18]], "Ta": [[5.51, 2.233, 7.221], [1.969, 11.816, 2.123], [1.002, 5.249, 2.721], [6.053, 7.645, 1.75], [4.086, 4.565, 0.904], [4.241, 6.62, 10.378], [11.333, 9.066, 6.99], [9.146, 11.796, 5.231], [1.102, 2.457, 0.55], [8.435, 6.198, 3.187], [0.922, 11.141, 5.022], [2.744, 9.569, 7.102], [10.677, 8.366, 10.668], [11.762, 1.957, 9.627], [2.572, 6.53, 7.737], [8.999, 2.909, 7.345], [7.338, 7.865, 10.039], [6.975, 2.19, 0.949], [6.811, 4.62, 9.884], [6.876, 2.886, 4.477]]}}, "structure_relaxed_by_dft": {"cubic_cell_side_angstrom": 11.572, "positions_angstrom": {"O": [[9.269, 2.149, 8.797], [2.925, 5.018, 5.733], [11.512, 9.089, 0.242], [4.391, 8.274, 2.511], [3.736, 7.624, 6.638], [8.583, 1.887, 4.92], [7.484, 10.362, 4.89], [11.069, 3.112, 10.776], [6.511, 0.504, 11.394], [9.097, 7.412, 4.346], [2.375, 10.778, 0.603], [1.296, 1.366, 10.521], [10.974, 8.711, 8.885], [3.145, 8.09, 9.246], [8.474, 0.683, 6.962], [3.04, 6.296, 11.516], [8.7, 1.957, 0.967], [0.99, 7.197, 2.721], [2.364, 1.994, 1.777], [10.354, 6.944, 6.659], [6.847, 3.134, 6.262], [9.469, 9.708, 6.421], [0.989, 4.921, 7.603], [10.104, 3.605, 6.481], [7.084, 3.313, 10.819], [6.559, 9.386, 1.414], [0.964, 10.164, 7.084], [6.433, 9.427, 9.559], [5.887, 0.622, 8.044], [5.365, 3.978, 4.024], [5.509, 7.566, 11.266], [3.367, 5.467, 8.658], [5.361, 3.378, 8.411], [9.517, 11.513, 3.37], [7.932, 4.177, 8.181], [2.568, 4.871, 2.344], [0.07, 3.81, 1.611], [7.804, 5.848, 10.336], [0.063, 9.0, 5.036], [5.06, 5.804, 1.702], [2.377, 3.727, 11.397], [6.699, 1.81, 2.656], [5.84, 6.452, 8.918], [1.142, 10.174, 3.128], [4.877, 4.82, 10.661], [10.979, 0.122, 5.486], [10.22, 5.855, 2.42], [6.629, 7.048, 3.557], [2.911, 10.107, 5.512], [10.835, 6.363, 10.853], [0.411, 4.79, 4.397], [8.676, 8.466, 10.933], [10.585, 11.536, 10.079], [1.533, 0.813, 4.185], [5.537, 1.441, 5.08], [3.433, 10.493, 8.377], [5.039, 3.035, 1.04], [1.289, 7.7, 7.207], [3.789, 0.04, 2.866], [8.024, 4.357, 3.738], [3.464, 2.112, 6.818], [7.837, 6.647, 1.429], [0.131, 0.915, 1.475], [8.274, 7.738, 8.242], [0.502, 1.882, 8.035]], "Pb": [[5.118, 10.226, 11.28], [2.891, 3.121, 9.039], [10.767, 8.626, 2.94], [7.752, 11.361, 9.077], [3.518, 2.33, 4.064], [4.324, 6.081, 4.07], [2.384, 8.239, 1.244], [10.649, 1.952, 3.492], [4.997, 10.147, 4.019], [9.55, 11.391, 0.987], [0.914, 3.166, 6.117], [9.467, 4.677, 0.232], [10.35, 5.359, 8.216], [7.616, 8.223, 5.915], [1.358, 10.621, 10.076]], "Ta": [[5.305, 1.992, 7.003], [2.021, 0.097, 2.184], [0.639, 5.315, 2.726], [6.073, 7.618, 1.69], [3.934, 4.562, 0.84], [4.117, 6.718, 10.023], [11.009, 8.615, 6.9], [8.977, 11.388, 5.261], [1.027, 2.537, 0.47], [8.423, 6.132, 3.173], [1.046, 10.73, 5.09], [2.768, 9.228, 7.293], [10.493, 8.147, 10.615], [10.985, 1.687, 9.486], [2.479, 6.119, 7.116], [8.623, 2.674, 7.015], [7.27, 7.713, 9.729], [6.815, 2.074, 0.709], [6.572, 4.574, 9.477], [6.82, 2.832, 4.225]]}}, "run_times": ["melt and quench on the learned potential PET-MAD-S 1.6, 6 runs (98 to 100 atoms): 4,216 to 4,861 s each on 4 vCPUs (Intel Xeon).", "r²SCAN+rVV10 relaxation in VASP, 6 runs (98 to 100 atoms): 735 to 2,978 s each on 16 vCPUs (AMD EPYC, Intel Xeon).", "r²SCAN response to a field in VASP, 4 runs (98 to 100 atoms): 1,549 to 3,032 s each on 16 vCPUs (AMD EPYC, Intel Xeon).", "r²SCAN response to a field in VASP (again, by damped steps, as the Born charges had missed their sum rule), 3 runs (98 to 100 atoms): 2,818 to 3,633 s each on 16 vCPUs (AMD EPYC, Intel Xeon).", "r²SCAN+rVV10 force constants in VASP, 4 runs (98 to 100 atoms): 520 to 1,569 s each on 16 vCPUs (AMD EPYC, Intel Xeon).", "r²SCAN+rVV10 elastic constants in VASP, 6 runs (98 to 100 atoms): 946 to 1,973 s each on 16 vCPUs (AMD EPYC, Intel Xeon).", "HSE06 levels in VASP, 4 runs (98 to 100 atoms): 266 to 353 s each on 16 vCPUs (AMD EPYC, Intel Xeon).", "r²SCAN optical spectrum in VASP, 4 runs (98 to 100 atoms): 667 to 1,226 s each on 16 vCPUs (AMD EPYC, Intel Xeon).", "r²SCAN response to a field in VASP (again, by damped steps, as the Born charges had missed their sum rule), with no result: 3,045 s on 16 vCPUs (Intel Xeon)."]}